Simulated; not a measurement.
{"formula": "C11H18O3", "space_group": "P2_1", "property": "band gap", "method": {"name": "HSE06, without phonons or spin–orbit coupling, but for the values that name the coupling", "program": "dft", "known_error": "In our tests on crystals of molecules or rare-gas atoms, HSE06's gap was 2 to 4.6 eV narrower than our G₀W₀'s and 3.8 narrower than one measured band gap, though 0.3 above one edge of absorption."}, "notes": ["Coordinates of k are in the reciprocal axes of the conventional cell."], "structure": {"cell": {"a": 7.527, "b": 6.415, "c": 10.759, "beta": 93.26}, "sites": [["C", "2a", 0.0131, 0.0153, 0.367], ["C", "2a", 0.1837, 0.1998, 0.13], ["C", "2a", 0.2065, 1, 0.3332], ["C", "2a", 0.2342, 0.2484, 0.9137], ["C", "2a", 0.2385, 0.3983, 0.3278], ["C", "2a", 0.2401, 0.0222, 0.9499], ["C", "2a", 0.2588, 0.3578, 0.0404], ["C", "2a", 0.2698, 0.1928, 0.2609], ["C", "2a", 0.2938, 0.9327, 0.5603], ["C", "2a", 0.334, 0.9562, 0.4424], ["C", "2a", 0.3656, 0.3087, 0.8181], ["H", "2a", -0.0043, 0.1282, 0.4411], ["H", "2a", 0.035, 0.3649, 0.6012], ["H", "2a", 0.0734, 0.5635, 0.7127], ["H", "2a", 0.0396, 0.2221, 0.1311], ["H", "2a", 0.0976, 0.4406, 0.3217], ["H", "2a", 0.0963, 0.2765, 0.8782], ["H", "2a", 0.1588, 0.9461, 0.5892], ["H", "2a", 0.2187, 0.65, -0.0059], ["H", "2a", 0.2179, 0.8674, 0.2697], ["H", "2a", 0.2823, 0.3867, 0.426], ["H", "2a", 0.311, 0.5257, 0.2866], ["H", "2a", 0.3383, 0.2261, 0.7306], ["H", "2a", 0.3564, 0.4758, 0.7996], ["H", "2a", 0.4021, 0.3782, 0.0642], ["H", "2a", 0.3948, 0.8971, 0.6328], ["H", "2a", 0.4133, 0.1741, 0.2512], ["H", "2a", 0.4726, 0.9403, 0.4195], ["H", "2a", 0.502, 0.274, 0.8522], ["O", "2a", 0.1674, 0.5478, 0.049], ["O", "2a", 0.2131, 0.9994, 0.0706], ["O", "2a", 0.2672, 0.8704, 0.8858]], "relaxed_in": "r²SCAN+rVV10", "starting_structure": "a measured one from the Crystallography Open Database"}, "values": {"band_gap_eV": 5.67, "gap_type": "indirect", "valence_top_at": "zone-boundary point k = (0, 0, 0.5)", "conduction_bottom_at": "zone-boundary point k = (0.5, 0, 0)", "least_direct_gap_eV": 5.78, "least_direct_gap_at": "zone-boundary point k = (0.5, 0, −0.5)", "band_gap_with_spin_orbit_eV": 5.67}, "ground_state": {"method": "r²SCAN+rVV10", "program": "dft", "energy_above_hull_meV_per_atom": 136, "band_gap_eV": 4.66, "magnetic_order": "none"}, "notes_on_the_results": {"notes": ["Spin–orbit coupling doesn't change the gap in r²SCAN on this structure, and so is taken not to change HSE06's.", "The remaining notes are on the crystal's structure and ground state.", "Its volume ends 6% smaller than in the measured structure from which it began. The calculation leaves out thermal and zero-point expansion."]}, "run_times": {"this_property": ["HSE06 single point with band energies (64 atoms, 12 k-points, bands at 6 k-points): 41 s on 16 vCPUs (Intel Xeon).", "r²SCAN single point, 2 runs (64 atoms): 19 s (18 k-points) and 28 s (80 k-points) on 16 vCPUs (Intel Xeon).", "r²SCAN single point with band energies, 2 runs (64 atoms, 18 k-points): 27 s (bands at 73 k-points) and 33 s (bands at 35 k-points) on 16 vCPUs (Intel Xeon).", "r²SCAN+SOC single point with band energies (64 atoms, 18 k-points, with a search for the band edges over many further k-points): 3.0 min on 16 vCPUs (Intel Xeon).", "Together these used 87 vCPU-minutes.", "Of these, the runs added for a study of the band edges with spin–orbit coupling (methods run: r²SCAN, r²SCAN+SOC) used 76 vCPU-minutes.", "A calculation may also rest on runs that weren't added for it."]}}